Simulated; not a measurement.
{"material": "amorphous Mg₂Y₂O₅ on monolayer WSe₂", "family": "amorphous insulators on monolayer channels", "design": {"channel": "WSe2", "host": "Mg", "guest": "Y", "share": 0.5, "nitrogen": 0}, "what": "one periodic stack of amorphous Mg₂Y₂O₅ and monolayer WSe₂, with two interfaces", "formula": "Mg30W12Y30H8O79Se24", "method": "A stack is periodic, with one perfect trigonal prismatic sheet of 12 formula units between the two faces of a film of the insulator. The film was melted and quenched alone by the learned potential PET-MAD, with every mass set to 25 u, and four hydrogens on each face, which extra anions balance (two H₂O in an oxide). Restraints kept it within 21 Å, the anions apart, and each hydrogen on an anion near its face. That potential, with D3's dispersion, laid the sheet on the film and set the stack's height. Then r²SCAN+rVV10 relaxed its atoms for up to about eight steps at Γ, and r²SCAN at one other k-point lined up the sheet and the film's middle by the potentials at their atoms. The insulator's edges are medians over 6 cells of the glass alone, which PET-MAD quenched and r²SCAN relaxed. They are from PBE0 with 1/ε∞ of exact exchange, in one snapshot of PET-MAD's zero-point and 300 K vibrations. The sheet is cut from the 2H crystal, as r²SCAN+rVV10 relaxes that. Its edges are the free sheet's in HSE06, each moved as spin–orbit coupling moves r²SCAN's. The code is our DFT code, but for the crystal, the spin–orbit shifts and the glass's ε∞, which are VASP's.", "check_against_measurements": {"summary": "This method failed its check, against 20 barriers for holes by photoemission on MoS₂ and WS₂ of one or more layers. A change of insulator was 1.31 eV off (root mean square), where 0.5 was allowed and predicting no change gives 1.28. The values were 1.0 eV off, and the worst, one each of TiO₂ and ZnO, 2.5 eV. Three changes of channel on silica were 0.95 eV off, against 0.57. Six conduction edges by internal photoemission were from 0.4 eV too low to 1.4 eV too high. These figures are from before hydrogen was tethered to the anions in the melt. The channel's gap, which the barrier for electrons subtracts, is unchecked, as are the density, the permittivity and the bonds.", "properties": {}}, "caveats": ["The barriers rest on the dipoles of the film's faces, which the potential and the assumed amount of hydrogen set, and the standard errors leave that out. The potential feels no long-range field, and nothing keeps a film unpolarised. So a stack's barriers are for the film's middle, between faces whose own can differ by 2 eV. An insulator that is grown on a sheet may meet it quite differently, and its screening of the sheet's gap isn't included.", "A stack has a gap if r²SCAN gives it over 0.3 eV at its one k-point. The others are averaged in, and the mean is unsound if they are the majority.", "By our own rule, a cell is partly crystallised if its cations' strongest Bragg peak is over half a perfect crystal's. Glassy ones have 0.15 to 0.4 of it, and some lie between.", "The hybrid's gaps of these glasses can miss those of real films by about 2 eV either way. Silica's is 9.9 eV against a measured 8.9 (Afanas'ev and Stesmans, 2000).", "The quick quench leaves defects in some films, such as molecules of water, or silicon with under four anions."], "this_stack": {"electron_barrier_ev": 3.347, "hole_barrier_ev": 0.564, "r2scan_gap_at_one_k_point_ev": 1.011}, "mean_of_all_stacks": {"electron_barrier_ev": 2.53, "hole_barrier_ev": 1.376, "percent_with_a_gap": 100.0}, "partly_crystallised": false, "strongest_bragg_peak_of_the_cations": 0.333, "closest_pair_across_without_hydrogen": {"atoms": "Se–Mg", "angstrom": 2.92}, "hydrogens_on_no_anion": 0, "oxygens_with_two_or_more_hydrogens": 0, "quench_ps": 15.0, "structure_from_learned_potential": {"lattice_angstrom": [[11.424, 0.0, 0.0], [-5.712, 9.894, 0.0], [0.0, 0.0, 25.346]], "sites_fractional": [["W", 0.1779, 0.661, 0.0689], ["Se", 0.8424, 0.3277, 0.0036], ["Se", 0.8441, 0.3278, 0.1346], ["W", 0.3399, 0.9928, 0.0698], ["Se", 0.0085, 0.6606, 0.004], ["Se", 0.0119, 0.6611, 0.1327], ["W", 0.1717, 0.1581, 0.0705], ["Se", 0.841, 0.8279, 0.0044], ["Se", 0.8437, 0.8308, 0.1355], ["W", 0.3432, 0.4977, 0.0705], ["Se", 0.0087, 0.1603, 0.0036], ["Se", 0.0076, 0.1615, 0.136], ["W", 0.5093, 0.8284, 0.07], ["Se", 0.1771, 0.4939, 0.003], ["Se", 0.1753, 0.4948, 0.1352], ["W", 0.5098, 0.3281, 0.0718], ["Se", 0.1749, 0.9946, 0.0035], ["Se", 0.1737, 0.9927, 0.136], ["W", 0.675, 0.6635, 0.0712], ["Se", 0.3415, 0.3275, 0.008], ["Se", 0.34, 0.3271, 0.1356], ["W", 0.8422, 0.996, 0.0699], ["Se", 0.5098, 0.6619, 0.0044], ["Se", 0.5083, 0.663, 0.1366], ["W", 0.6764, 0.161, 0.0698], ["Se", 0.3433, 0.8283, 0.0041], ["Se", 0.3418, 0.8272, 0.1353], ["W", 0.8423, 0.4936, 0.0699], ["Se", 0.5081, 0.1621, 0.0051], ["Se", 0.5071, 0.1577, 0.1347], ["W", 0.009, 0.8292, 0.0693], ["Se", 0.6742, 0.4956, 0.0067], ["Se", 0.6775, 0.4969, 0.1364], ["W", 0.0101, 0.3276, 0.0694], ["Se", 0.6756, 0.995, 0.004], ["Se", 0.6753, 0.995, 0.1358], ["Mg", 0.3091, 0.5173, 0.6861], ["Y", 0.5332, 0.0968, 0.8127], ["Mg", 0.4204, 0.1394, 0.4682], ["O", 0.411, 0.7847, 0.4382], ["Mg", 0.5682, 0.663, 0.3486], ["Y", 0.8437, 0.2808, 0.7541], ["Y", 0.4347, 0.629, 0.5591], ["Y", 0.7468, 0.0047, 0.3274], ["O", 0.9603, 0.2817, 0.5911], ["O", 0.4503, 0.523, 0.8621], ["O", 0.2213, 0.274, 0.887], ["O", 0.0386, 0.3429, 0.2594], ["Y", 0.1901, 0.9998, 0.3798], ["Mg", 0.63, 0.6348, 0.8317], ["Y", 0.0048, 0.8701, 0.6337], ["O", 0.6201, 0.0415, 0.3905], ["O", 0.8634, 0.9517, 0.597], ["O", 0.6392, 0.5242, 0.7702], ["O", 0.2297, 0.923, 0.4612], ["Y", 0.0241, 0.9374, 0.2592], ["Y", 0.9022, 0.5949, 0.5515], ["Mg", 0.4153, 0.9403, 0.4034], ["O", 0.9787, 0.8262, 0.5391], ["O", 0.8967, 0.0124, 0.2677], ["O", 0.7925, 0.3682, 0.6816], ["O", 0.2808, 0.5099, 0.4827], ["O", 0.2465, 0.642, 0.8206], ["O", 0.1455, 0.0841, 0.6085], ["O", 0.3997, 0.9117, 0.6602], ["O", 0.2161, 0.598, 0.5726], ["O", 0.7865, 0.2057, 0.3064], ["Mg", 0.7863, 0.7911, 0.5456], ["Mg", 0.0761, 0.2078, 0.7336], ["O", 0.6709, 0.0539, 0.6072], ["O", 0.9471, 0.5879, 0.7649], ["Mg", 0.0436, 0.3634, 0.6577], ["O", 0.2136, 0.6796, 0.2574], ["O", 0.2313, 0.8763, 0.5735], ["O", 0.9868, 0.6545, 0.6281], ["Y", 0.5651, 0.3814, 0.5583], ["Y", 0.9943, 0.8219, 0.7654], ["O", 0.7613, 0.3536, 0.3989], ["O", 0.3923, 0.4165, 0.5661], ["O", 0.4073, 0.4431, 0.2612], ["O", 0.804, 0.3739, 0.5326], ["Y", 0.2966, 0.5802, 0.3994], ["Mg", 0.8038, 0.036, 0.6504], ["O", 0.7331, 0.3285, 0.821], ["O", 0.1515, 0.9018, 0.8272], ["O", 0.5298, 0.3512, 0.4719], ["O", 0.6282, 0.7771, 0.7905], ["Y", 0.2473, 0.5103, 0.2654], ["Mg", 0.8557, 0.7867, 0.3816], ["Mg", 0.6554, 0.9535, 0.5422], ["Y", 0.4402, 0.3558, 0.8983], ["Y", 0.073, 0.4159, 0.5227], ["O", 0.2746, 0.8628, 0.3453], ["O", 0.4206, 0.1183, 0.39], ["O", 0.7799, 0.0439, 0.4808], ["Y", 0.4543, 0.0347, 0.5833], ["Mg", 0.1057, 0.5617, 0.7646], ["O", 0.3999, 0.8958, 0.7776], ["O", 0.0506, 0.3685, 0.7808], ["O", 0.0149, 0.8407, 0.3321], ["Mg", 0.3, 0.2754, 0.6261], ["O", 0.8391, 0.7198, 0.8349], ["O", 0.6846, 0.89, 0.6953], ["Y", 0.6235, 0.6763, 0.7104], ["O", 0.1047, 0.2277, 0.5139], ["O", 0.4733, 0.3632, 0.6706], ["O", 0.5617, 0.3621, 0.3309], ["O", 0.7039, 0.8342, 0.3818], ["O", 0.6258, 0.7773, 0.513], ["O", 0.0604, 0.6232, 0.4922], ["O", 0.6667, 0.2994, 0.241], ["O", 0.4578, 0.504, 0.3965], ["O", 0.7164, 0.5961, 0.5645], ["Y", 0.3178, 0.3366, 0.4839], ["Mg", 0.8756, 0.5688, 0.691], ["O", 0.1971, 0.396, 0.3412], ["Y", 0.6548, 0.4779, 0.4071], ["O", 0.6724, 0.4888, 0.8819], ["O", 0.184, 0.124, 0.3006], ["Mg", 0.536, 0.8644, 0.6473], ["O", 0.7137, 0.0902, 0.7893], ["Y", 0.2472, 0.4408, 0.826], ["Y", 0.7312, 0.2048, 0.4642], ["Mg", 0.2691, 0.8238, 0.8367], ["O", 0.0907, 0.567, 0.3788], ["Mg", 0.3735, 0.8144, 0.2954], ["O", 0.5315, 0.0651, 0.4987], ["O", 0.8627, 0.6401, 0.4325], ["Mg", 0.5918, 0.2832, 0.6781], ["O", 0.4672, 0.6619, 0.6469], ["Mg", 0.4369, 0.7391, 0.786], ["O", 0.2264, 0.2006, 0.4158], ["O", 0.1524, 0.5521, 0.6903], ["Mg", 0.86, 0.3287, 0.2481], ["O", 0.5442, 0.9806, 0.2797], ["Mg", 0.7837, 0.5226, 0.8119], ["Y", 0.7207, 0.5099, 0.2743], ["O", 0.4255, 0.9525, 0.8811], ["O", 0.9171, 0.7089, 0.2414], ["Y", 0.072, 0.6839, 0.3133], ["Y", 0.4438, 0.3427, 0.756], ["Mg", 0.6216, 0.8718, 0.4428], ["Y", 0.6012, 0.1927, 0.3356], ["Y", 0.2775, 0.7745, 0.5073], ["Y", 0.3476, 0.3191, 0.3441], ["O", 0.1905, 0.3265, 0.6689], ["Y", 0.2081, 0.7281, 0.6374], ["O", 0.4113, 0.2126, 0.8381], ["Mg", 0.0244, 0.7988, 0.4664], ["O", 0.9153, 0.1867, 0.6964], ["O", 0.8895, 0.4823, 0.2946], ["Mg", 0.7735, 0.2609, 0.6013], ["Y", 0.9858, 0.1155, 0.4435], ["Mg", 0.9445, 0.518, 0.4332], ["O", 0.9939, 0.9317, 0.4285], ["O", 0.7195, 0.6319, 0.337], ["O", 0.3971, 0.5517, 0.754], ["O", 0.3579, 0.1638, 0.5367], ["O", 0.4571, 0.8373, 0.5647], ["O", 0.4837, 0.1667, 0.7367], ["Y", 0.1756, 0.1066, 0.8345], ["O", 0.9643, 0.3343, 0.4459], ["Y", 0.9607, 0.3494, 0.3546], ["Mg", 0.0178, 0.1391, 0.5803], ["Mg", 0.3419, 0.9713, 0.7198], ["Mg", 0.7678, 0.9601, 0.7673], ["O", 0.2348, 0.2641, 0.7773], ["O", 0.946, 0.1477, 0.3633], ["O", 0.8435, 0.7324, 0.6957], ["O", 0.4135, 0.6753, 0.3218], ["Mg", 0.1814, 0.0025, 0.5424], ["O", 0.1458, 0.8794, 0.6995], ["O", 0.9819, 0.0161, 0.7741], ["O", 0.5902, 0.2411, 0.6064], ["Mg", 0.0503, 0.1928, 0.2965], ["H", 0.9406, 0.6824, 0.2087], ["H", 0.3997, 0.384, 0.2326], ["H", 0.5728, 0.0104, 0.2441], ["H", 0.6004, 0.2511, 0.2142], ["H", 0.4233, 0.9699, 0.9179], ["H", 0.891, 0.7564, 0.8665], ["H", 0.7262, 0.5367, 0.9119], ["H", 0.7609, 0.3236, 0.8563]]}, "structure_after_r2scan": {"lattice_angstrom": [[11.424, 0.0, 0.0], [-5.712, 9.894, 0.0], [0.0, 0.0, 25.346]], "sites_fractional": [["W", 0.1987, 0.6636, 0.0686], ["Se", 0.865, 0.3312, 0.0033], ["Se", 0.8652, 0.3297, 0.1339], ["W", 0.3617, 0.9947, 0.0683], ["Se", 0.0305, 0.663, 0.0028], ["Se", 0.0336, 0.6642, 0.1338], ["W", 0.1939, 0.1612, 0.0693], ["Se", 0.8629, 0.8308, 0.0032], ["Se", 0.8654, 0.8343, 0.1347], ["W", 0.3652, 0.4998, 0.07], ["Se", 0.0315, 0.1645, 0.0021], ["Se", 0.0301, 0.164, 0.136], ["W", 0.531, 0.8314, 0.069], ["Se", 0.1991, 0.4968, 0.0028], ["Se", 0.1976, 0.4976, 0.1354], ["W", 0.532, 0.3307, 0.0707], ["Se", 0.1957, 0.9967, 0.0025], ["Se", 0.1955, 0.9952, 0.1352], ["W", 0.6968, 0.6659, 0.0701], ["Se", 0.3635, 0.3305, 0.0064], ["Se", 0.3623, 0.3289, 0.1351], ["W", 0.8649, 0.9999, 0.0688], ["Se", 0.531, 0.6645, 0.0033], ["Se", 0.5307, 0.6663, 0.1362], ["W", 0.6971, 0.1629, 0.0686], ["Se", 0.3641, 0.8293, 0.0025], ["Se", 0.3637, 0.8301, 0.135], ["W", 0.8644, 0.4978, 0.0695], ["Se", 0.5301, 0.1647, 0.0032], ["Se", 0.5279, 0.1589, 0.1337], ["W", 0.0301, 0.8301, 0.0686], ["Se", 0.6971, 0.4988, 0.0055], ["Se", 0.6983, 0.5002, 0.1359], ["W", 0.0327, 0.3299, 0.069], ["Se", 0.6973, 0.9974, 0.0025], ["Se", 0.6979, 0.9978, 0.1352], ["Mg", 0.3074, 0.517, 0.6866], ["Y", 0.5304, 0.0965, 0.8109], ["Mg", 0.4154, 0.1524, 0.4715], ["O", 0.405, 0.7861, 0.4391], ["Mg", 0.5595, 0.6649, 0.3508], ["Y", 0.8433, 0.2807, 0.7559], ["Y", 0.4245, 0.6294, 0.5587], ["Y", 0.7376, 0.0066, 0.3267], ["O", 0.9602, 0.2702, 0.5941], ["O", 0.4542, 0.5237, 0.8642], ["O", 0.2258, 0.269, 0.8903], ["O", 0.0345, 0.345, 0.2526], ["Y", 0.1838, 0.0008, 0.384], ["Mg", 0.6202, 0.6347, 0.8262], ["Y", 0.9972, 0.8614, 0.6337], ["O", 0.6171, 0.0457, 0.3915], ["O", 0.8378, 0.942, 0.5902], ["O", 0.6307, 0.5174, 0.7679], ["O", 0.2194, 0.9263, 0.4646], ["Y", 0.0162, 0.9378, 0.2615], ["Y", 0.8967, 0.5858, 0.5539], ["Mg", 0.416, 0.9521, 0.4114], ["O", 0.97, 0.8149, 0.5419], ["O", 0.8851, 0.01, 0.2649], ["O", 0.7901, 0.3628, 0.6826], ["O", 0.2696, 0.515, 0.482], ["O", 0.2476, 0.6419, 0.8209], ["O", 0.1234, 0.0737, 0.6063], ["O", 0.398, 0.912, 0.6594], ["O", 0.2072, 0.5977, 0.5725], ["O", 0.7778, 0.21, 0.3053], ["Mg", 0.7775, 0.774, 0.5433], ["Mg", 0.0747, 0.2037, 0.7374], ["O", 0.6699, 0.0549, 0.6077], ["O", 0.9427, 0.5843, 0.7657], ["Mg", 0.0447, 0.3544, 0.6601], ["O", 0.2078, 0.6875, 0.259], ["O", 0.2299, 0.875, 0.5746], ["O", 0.9835, 0.6506, 0.6299], ["Y", 0.542, 0.38, 0.5668], ["Y", 0.9907, 0.8184, 0.7661], ["O", 0.7497, 0.3522, 0.4014], ["O", 0.3683, 0.4138, 0.5664], ["O", 0.3957, 0.4462, 0.2595], ["O", 0.8304, 0.3716, 0.5316], ["Y", 0.2867, 0.585, 0.4], ["Mg", 0.8064, 0.0411, 0.6499], ["O", 0.7241, 0.3234, 0.8192], ["O", 0.1441, 0.8954, 0.8293], ["O", 0.5197, 0.3597, 0.4767], ["O", 0.6243, 0.7797, 0.7877], ["Y", 0.2405, 0.5156, 0.2664], ["Mg", 0.8458, 0.7876, 0.384], ["Mg", 0.6757, 0.9444, 0.5481], ["Y", 0.4464, 0.3524, 0.8946], ["Y", 0.06, 0.4095, 0.5234], ["O", 0.2691, 0.8659, 0.3507], ["O", 0.4142, 0.1268, 0.3932], ["O", 0.7754, 0.0419, 0.4825], ["Y", 0.4573, 0.0342, 0.5807], ["Mg", 0.1028, 0.5594, 0.7659], ["O", 0.3959, 0.8946, 0.7771], ["O", 0.0503, 0.3681, 0.7842], ["O", 0.0067, 0.8434, 0.3341], ["Mg", 0.2788, 0.2619, 0.6226], ["O", 0.8247, 0.7108, 0.8343], ["O", 0.6873, 0.8922, 0.6935], ["Y", 0.6242, 0.6806, 0.7081], ["O", 0.0971, 0.228, 0.511], ["O", 0.4682, 0.3497, 0.662], ["O", 0.554, 0.3622, 0.3288], ["O", 0.6962, 0.8381, 0.382], ["O", 0.6192, 0.7646, 0.5114], ["O", 0.052, 0.6281, 0.4915], ["O", 0.6827, 0.3273, 0.23], ["O", 0.445, 0.5013, 0.3972], ["O", 0.7115, 0.5869, 0.5687], ["Y", 0.3109, 0.3468, 0.4816], ["Mg", 0.8707, 0.5632, 0.6922], ["O", 0.1852, 0.3981, 0.3398], ["Y", 0.6417, 0.4754, 0.4093], ["O", 0.6793, 0.4713, 0.886], ["O", 0.1746, 0.1276, 0.2982], ["Mg", 0.5358, 0.8668, 0.6467], ["O", 0.7114, 0.0887, 0.7896], ["Y", 0.2498, 0.441, 0.8263], ["Y", 0.7246, 0.1998, 0.4658], ["Mg", 0.2672, 0.8236, 0.8367], ["O", 0.0814, 0.568, 0.3806], ["Mg", 0.3679, 0.8202, 0.2998], ["O", 0.5161, 0.0641, 0.4932], ["O", 0.8481, 0.6372, 0.4344], ["Mg", 0.5904, 0.2721, 0.675], ["O", 0.4638, 0.6622, 0.6469], ["Mg", 0.4334, 0.7396, 0.7836], ["O", 0.2168, 0.2034, 0.4146], ["O", 0.1494, 0.5475, 0.6913], ["Mg", 0.8591, 0.3372, 0.249], ["O", 0.5336, 0.9873, 0.2809], ["Mg", 0.7757, 0.5169, 0.8112], ["Y", 0.7199, 0.5153, 0.2769], ["O", 0.4181, 0.9582, 0.8826], ["O", 0.9133, 0.7108, 0.2389], ["Y", 0.0679, 0.6895, 0.3172], ["Y", 0.4355, 0.3387, 0.7487], ["Mg", 0.6139, 0.8703, 0.4453], ["Y", 0.5944, 0.1943, 0.3402], ["Y", 0.2687, 0.7718, 0.508], ["Y", 0.3369, 0.3196, 0.343], ["O", 0.1945, 0.3226, 0.6747], ["Y", 0.2043, 0.726, 0.6384], ["O", 0.4093, 0.2071, 0.836], ["Mg", 0.0139, 0.793, 0.4685], ["O", 0.9146, 0.182, 0.7003], ["O", 0.8885, 0.4886, 0.2966], ["Mg", 0.7779, 0.2599, 0.601], ["Y", 0.9801, 0.1175, 0.4408], ["Mg", 0.9321, 0.5156, 0.4352], ["O", 0.9854, 0.9302, 0.431], ["O", 0.7103, 0.6324, 0.3391], ["O", 0.3968, 0.5494, 0.7542], ["O", 0.3526, 0.1638, 0.5427], ["O", 0.4611, 0.8396, 0.5633], ["O", 0.4787, 0.164, 0.7346], ["Y", 0.1755, 0.103, 0.8355], ["O", 0.9581, 0.3291, 0.4437], ["Y", 0.9533, 0.3502, 0.3563], ["Mg", 0.9996, 0.1233, 0.5726], ["Mg", 0.338, 0.9692, 0.7186], ["Mg", 0.7679, 0.963, 0.7658], ["O", 0.2351, 0.2642, 0.7803], ["O", 0.9373, 0.147, 0.3602], ["O", 0.8407, 0.7308, 0.6964], ["O", 0.4065, 0.6775, 0.3224], ["Mg", 0.1776, 0.9972, 0.5421], ["O", 0.1407, 0.8762, 0.7], ["O", 0.9827, 0.0136, 0.7761], ["O", 0.599, 0.2445, 0.6016], ["Mg", 0.0399, 0.1953, 0.2927], ["H", 0.9504, 0.6753, 0.2135], ["H", 0.3892, 0.3811, 0.2338], ["H", 0.5611, 0.0153, 0.245], ["H", 0.6027, 0.252, 0.2158], ["H", 0.3958, 0.9972, 0.9117], ["H", 0.8792, 0.7543, 0.8648], ["H", 0.7279, 0.5499, 0.9078], ["H", 0.7452, 0.3244, 0.856]]}, "definitions": "The barrier for holes is the channel's valence edge less the insulator's, and that for electrons is the insulator's conduction edge less the channel's. By our own rule, the glass's valence edge passes over one filled level for every 20 anions, which in oxides usually puts it 0.2 to 0.7 eV under the highest, and with nitrogen can put it further. Its conduction edge passes over up to as many empty levels that are spread over fewer than ten atoms.", "run_times": ["r²SCAN and HSE06 on the channel in our DFT code, 2 runs (3 to 12 atoms): 24 to 45 s each on 16 vCPUs (AMD EPYC, Intel Xeon).", "melt, quench and vibrations of the glass with PET-MAD, 6 runs (108 atoms): 1,428 to 1,977 s each on 4 vCPUs (AMD EPYC).", "r²SCAN relaxation of the glass in our DFT code, 6 runs (108 atoms): 84 to 479 s each on 16 vCPUs (AMD EPYC, Intel Xeon).", "levels of the glass in our DFT code, once with HSE06 and twice with dielectric-dependent PBE0, 6 runs (108 atoms): 195 to 563 s each on 16 vCPUs (AMD EPYC, Intel Xeon).", "melt and quench of the film with PET-MAD, 16 runs (147 atoms): 1,345 to 2,905 s each on 4 vCPUs (AMD EPYC, Intel Xeon).", "relaxation of the sheet on the film with PET-MAD and D3, 16 runs (183 atoms): 555 to 850 s each on 4 vCPUs (AMD EPYC).", "r²SCAN+rVV10 relaxation of the stack in our DFT code, 16 runs (183 atoms): 96 to 164 s each on 16 vCPUs (AMD EPYC, Intel Xeon)."]}